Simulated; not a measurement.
{"formula": "SrZnPF", "space_group": "P4/nmm", "property": "effective masses", "method": {"name": "r²SCAN without spin–orbit coupling or phonons, as the bare bands' conductivity masses, averaged over each edge's carriers at 300 K", "program": "The DFT code and BoltzTraP2 26.3.1", "known_error": "In our tests against HSE06 with spin–orbit coupling, r²SCAN's mean masses were 8% off for the electrons of 12 semiconductors and 13% off for the holes of nine, which were mostly too light."}, "notes": ["A carrier's mass is the harmonic mean over directions.", "The distance to the next band is the least at one k-point, among the states within 0.1 eV of the edge.", "Spin–orbit coupling splits a degenerate valence top, and can make the holes' density-of-states mass lighter.", "Values are capped at 50 mₑ. A heavier mass is only rough, and the interpolation's noise can make it far too light.", "The remaining notes are on the crystal's structure and ground state.", "The gap in r²SCAN is typically 20 to 30% too narrow, by our tests."], "values": {"electron_mass_mₑ": 0.27, "electron_masses_by_direction_mₑ": {"in the ab plane": 0.19, "along c": 2.2}, "electron_density_of_states_mass_mₑ": 0.4, "effective_density_of_conduction_states_at_300_K_per_cm3": 6.5e+18, "conduction_bottom_at": "Γ", "distance_to_the_next_conduction_band_eV": 0.77, "hole_mass_mₑ": 0.56, "hole_masses_by_direction_mₑ": {"in the ab plane": 0.37, "along c": "over 50"}, "hole_density_of_states_mass_mₑ": 3.4, "effective_density_of_valence_states_at_300_K_per_cm3": 1.6e+20, "valence_top_at": "Γ", "distance_to_the_next_valence_band_eV": 0.0}, "structure": {"origin_choice": 2, "cell": {"a": 4.014, "c": 9.014}, "sites": [["Sr", "2c", 0.25, 0.25, 0.3411], ["Zn", "2a", 0.75, 0.25, 0], ["P", "2c", 0.25, 0.25, 0.8394], ["F", "2b", 0.75, 0.25, 0.5]], "relaxed_in": "r²SCAN", "starting_structure": "a measured one from the Crystallography Open Database"}, "ground_state": {"method": "r²SCAN", "program": "dft", "energy_above_hull_meV_per_atom": 0, "magnetic_order": "none"}, "notes_on_the_results": {"notes": ["Holes, whose edge lies at Γ: 0.37 mₑ in the ab plane and 72 along c, with a harmonic mean of 0.56. Their density-of-states mass, with all bands and valleys, is 3.39 mₑ. Two bands meet at the edge."]}, "run_times": {"this_property": ["r²SCAN single point with band energies, 3 runs (8 atoms, 64 k-points): from 2 s (bands at 1 k-point) to 6 s (bands at 122 k-points) on 4 vCPUs (AMD EPYC), summing to 13 s.", "r²SCAN single point with band energies, 4 runs (8 atoms, 64 k-points): from 5 s to 7 s (both of those: bands at 320 k-points) on 16 vCPUs (AMD EPYC), summing to 25 s.", "BoltzTraP2, band interpolation and Boltzmann transport (8 atoms, 3 bands, 645 irreducible k-points): 17 s on 4 vCPUs (Intel Xeon).", "Together these used 8.7 vCPU-minutes."]}}